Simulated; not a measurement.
{"step": "Pt(CH3)3(Cp)* → Pt(cyclo[CCHCHCHCH])(CH3)3* + H*", "covered_by": "Pt*, 28 in the cell, or 17.7 a nm²", "abbreviations": {"Cp": "cyclopentadienyl, C5H5"}, "face": "PtSi(011)", "about": "Part of a network of reactions for the thermal atomic layer deposition of PtSi on itself. The slab was cut from the crystal at rev-vdW-DF2's lattice (a = 5.657, b = 3.626, c = 5.967 Å), and is 8.2 Å thick, with its lowest 50% of atoms held and Si outermost. In rev-vdW-DF2 it had the lowest surface energy of 37 endings of 9 low-index faces that aren't polar, each in its smallest cell, at chemical potentials midway between those of the film's equilibria with its two neighbouring solids. In rev-vdW-DF2's tests of this slab with Cl, CO and an adatom, a finer k-mesh than the energies' moved an energy of adsorption by up to 0.02 eV (1.4%), and more held layers by 0.11 eV (9.7%), where the percentages are of those energies' mean size.", "method": "Plane-wave PAW DFT in our DFT code. rev-vdW-DF2 made the structures and vibrations, from starts that learned potentials proposed, and r²SCAN+rVV10, optB88-vdW and RPBE are single points on those structures. optB88-vdW is close kin to rev-vdW-DF2, so their agreement shows little. RPBE has no dispersion, so it binds large fragments too weakly, to the slab and to each other. A star marks what is adsorbed. Energies are electronic, with no zero-point energy unless they say so. PET-MAD ran with D3 dispersion. The slab is Pt48Si48, with its lowest 48 atoms held, in a cell of 1.58 nm² by 30 Å, with a dipole correction. Its k-mesh is 2×2 shifted for structures and 2×2 shifted for energies, which are extrapolated from a Gaussian smearing of 0.2 eV. Each energy had a search for lower electronic states. rev-vdW-DF2's also tested for a magnet, and the other methods have spin only where it found one. In a bond or a structure the slab's atoms are marked (s) and the layer's (l), and z is from the slab's highest atom under the layer alone. Atoms count as bonded within 1.22 times the sum of their covalent radii plus 0.1 Å, and hollows of different stacking aren't told apart. Wavenumbers are with the slab held still, so by the reduced mass the stretch of a bond to one of its atoms is too low, by up to about half where that atom is much the lighter. The layer is held still too, so the stretch of a heavy atom's bond to one of its light atoms can be several times too low. The layer serves as the surface. Its atoms stay near their places in the lowest arrangement found in which all touch the slab, and none of the slab's moves by over about 1.8 Å. Each energy is taken against that layer alone. Whatever the equation names is added to the whole layer. Whether such a layer would form, or last at a process's temperature, isn't tested here. Each reactant and product is at its lowest found, in a cell of its own with the whole layer. But Pt(CH3)3(Cp)* was sought by landing the free molecule, so a lower form may lie behind a barrier. A path may pass through such a form, and the values still count from the given one.", "the_layer_alone_in_rev-vdW-DF2": {"copies_by_their_bonds": {"Pt to 1 Si": 14, "Pt to 1 Pt and 2 Si": 4, "Pt to 2 Pt and 1 Si": 4, "Pt to 1 Pt and 1 Si": 4, "Pt to 3 Pt and 2 Si": 2}, "contacts_of_bonding_length_between_copies": {"Pt–Pt": 84}, "it_rebuilds_the_face": "It moves atoms of the slab by up to about 1.1 Å."}, "search": "The learned potential PET-MAD began 18 scans and 40 guesses with the bonds half made, and refined the lowest. Another search began from a low pose of Pt(CH3)3(Cp)* that DFT had relaxed, and DFT also tried pulling that apart. DFT tried only the lowest few paths, and a lower one may exist. Moves between sites are taken to be faster than the step.", "known_errors": ["Against 15 barriers of small molecules on Ru, Rh, Ir and NiAl, derived from measurements (three are those of functionals that match molecular beams, one of them RPBE), the mean absolute error was 0.41 eV (46% of the mean size) in rev-vdW-DF2, 0.50 (55%) in r²SCAN+rVV10, 0.35 (39%) in optB88-vdW and 0.16 (18%) in RPBE. On average rev-vdW-DF2 put the 7 from the gas 0.56 eV (77%) too low, the 5 splittings on the surface 0.29 eV (31%) too low and the 3 recombinations 0.28 eV (22%) too high. In rev-vdW-DF2, 29 differences between them of over 0.2 eV (0.87 on average) were 58% off, and 86% had the right sign. So rev-vdW-DF2 missed our pass mark (0.2 eV and 25%, with differences under 50% off and 85% right in sign). RPBE met it. Trends between faces are barely tested. No measured case had a halogen, a precursor or a large ligand, or was on Mo or a silicide.", "In all 26 whole reactions that were checked against tabulated enthalpies (of metal halides, carbonyls and RuO₄), all four methods put the way from the gaseous precursor to the film too far uphill, by a mean 1.6 to 1.9 eV a molecule (47% to 57% of the mean size). Their spread doesn't show this error, and how it's shared among the steps is unknown.", "That check is of clean faces. Among spectators only two values were checked, water's binding among O on Ru and CO's barrier to burning among O on Rh (with 0.44 of a layer, against the measured 0.5), and the mean absolute error was 0.18 eV (20% of the mean size) in rev-vdW-DF2, 0.33 (37%) in r²SCAN+rVV10, 0.18 (21%) in optB88-vdW and 0.27 (30%) in RPBE. These are too few for a pass.", "A lower arrangement may exist. A fragment that is no step's reactant has seldom had such a start.", "Of 161 random states and tops on covered faces, a search twice as long from another seed found one lower by over 0.1 eV for 29 (18%), by 1.12 eV at most, and only a higher one for 25. It found one for 1 of the 2 that had none.", "In 14 random cases with no spin in the narrower cells, VASP's r²SCAN+rVV10 gave the saddles' heights over their two ends within 0.008 eV of this program's on average (1.0% of their mean size), and 0.04 eV at worst."], "outcome": "The top is a saddle that was converged on DFT's forces, with a negative curvature along its mode. DFT relaxations from its two sides gave the structures before and after it. Those could stop at 0.05 eV/Å, so either may be a shelf and no true minimum.", "top_above_the_reactants_eV": {"covered": {"rev-vdW-DF2": 0.96, "r²SCAN+rVV10": 1.01, "optB88-vdW": 0.99, "RPBE": 0.96, "range": "0.05 eV, 5% of their mean size (0.05 eV without RPBE)"}, "clean": {"rev-vdW-DF2": 0.64, "r²SCAN+rVV10": 0.65, "optB88-vdW": 0.68, "RPBE": 0.96}}, "top_above_the_free_molecule_eV": {"covered": {"rev-vdW-DF2": -0.93, "r²SCAN+rVV10": -1.17, "optB88-vdW": -1.06, "RPBE": 0.88, "range": "2.05 eV, 203% of their mean size (0.24 eV without RPBE)", "signs": "differ, but only by RPBE's"}, "clean": {"rev-vdW-DF2": -0.19, "r²SCAN+rVV10": -0.41, "optB88-vdW": -0.23, "RPBE": 1.08}}, "rise_of_the_top_from_the_clean_face_eV": {"rev-vdW-DF2": -0.74, "r²SCAN+rVV10": -0.75, "optB88-vdW": -0.83, "RPBE": -0.2, "range": "0.63 eV, 100% of their mean size (0.09 eV without RPBE)", "signs": "agree"}, "rates": {"about": "By transition-state theory, at kT/h over the highest in free energy of the top and the two sides, with no tunnelling, diffusion or count of equivalent paths. Where two fragments meet, a constant is per site, and is to be multiplied by both coverages. The adsorbate's atoms vibrate harmonically on a rigid slab, with imaginary modes and those under 50 cm⁻¹ raised to that, which understates the entropy of what is loosely bound. They leave out the layer's own vibrations and the entropy of its arrangements. The products apart have no energy here, so no rise to them is counted.", "°C": [200, 300, 400], "forward": {"rev-vdW-DF2_zero_point_change_to_the_top_eV": -0.17, "rev-vdW-DF2_prefactor_over_the_top_at_300_°C_per_s": "1.7e+13", "log10_rate_constant_per_s": {"rev-vdW-DF2": [4.8, 6.3, 7.4], "r²SCAN+rVV10": [4.2, 5.9, 7.0], "optB88-vdW": [4.4, 6.1, 7.2], "RPBE": [4.7, 6.3, 7.4], "range": [0.6, 0.4, 0.4], "range_without_RPBE": [0.6, 0.4, 0.4]}}, "from_the_gas": {"about": "Of an ideal gas that is trapped at every collision, and then either leaves or takes this step, on 15 sites a nm².", "collisions_per_site_and_s_at_10_Pa": [4600.0, 4200.0, 3900.0], "log10_chance_per_collision": {"rev-vdW-DF2": [0.0, 0.0, 0.0], "r²SCAN+rVV10": [0.0, 0.0, 0.0], "optB88-vdW": [0.0, 0.0, 0.0], "RPBE": [-14.6, -13.0, -11.9], "range": [14.6, 13.0, 11.9], "range_without_RPBE": [0.0, 0.0, 0.0]}}}, "in_rev-vdW-DF2": {"apart": {"Pt(CH3)3(Cp)*": "Pt to 2 Pt; C to 1 Pt (×3)", "H*": "H to 2 Pt"}, "along_the_path": {"before": {"eV_against_the_top_on_the_structures_mesh": -0.95, "parting_C22–H23_Å": 1.1, "bonded": "Pt to 2 Pt; C to 1 Pt (×3)"}, "top": {"eV_against_the_top_on_the_structures_mesh": 0.0, "parting_C22–H23_Å": 1.53, "bonded": "Pt to 2 Pt; C to 1 Pt (×2); C to 2 Pt; H to 1 Pt"}, "after": {"eV_against_the_top_on_the_structures_mesh": -0.55, "parting_C22–H23_Å": 2.81, "bonded": "Pt to 2 Pt; C to 1 Pt (×2); C to 2 Pt; H to 1 Pt"}}, "at_the_top": {"bonds_to_the_slab_Å": {"Pt1–Pt(l)": [2.82, 2.91], "C18–Pt(l)": [2.4], "C20–Pt(l)": [2.19], "C22–Pt(l)": [2.13, 2.14], "H23–Pt(l)": [1.64]}, "own_bonds_Å": {"Pt1–C2": 2.07, "Pt1–C6": 2.08, "Pt1–C10": 2.06, "Pt1–C14": 2.43, "Pt1–C16": 2.35, "C14–C16": 1.42, "C16–C18": 1.45, "C18–C20": 1.42, "C14–C22": 1.47, "C20–C22": 1.5}, "bader_charge_e": 0.21, "bader_charges_e": {"Pt1": 0.4, "C2": -0.11, "C6": -0.07, "C10": -0.06, "C14": -0.06, "C16": -0.07, "C18": -0.06, "C20": -0.08, "C22": -0.15}, "work_function_eV": {"the_layer_alone": 5.58, "with_it": 4.63}, "wavenumbers_cm-1": "801i 34 42 66 80 93 105 138 150 163 185 216 226 235 254 265 286 317 344 466 516 528 540 576 598 757 774 782 791 801 808 813 825 841 856 857 887 936 1010 1018 1058 1119 1186 1198 1225 1235 1303 1337 1375 1388 1393 1404 1408 1421 1426 1856 2876 2900 2940 2950 2988 3007 3030 3042 3051 3062 3119 3130 3142", "structure_Å": "Pt1 0.00 0.00 4.64; C2 1.43 -1.44 4.24; H3 1.89 -1.79 5.18; H4 2.20 -0.99 3.60; H5 0.97 -2.30 3.73; C6 -0.84 -1.47 5.86; H7 -0.92 -1.10 6.89; H8 -0.23 -2.38 5.83; H9 -1.83 -1.67 5.43; C10 1.21 0.50 6.24; H11 1.60 -0.39 6.73; H12 0.63 1.10 6.95; H13 2.04 1.10 5.83; C14 -0.82 2.27 4.90; H15 -0.02 2.75 5.46; C16 -1.76 1.35 5.42; H17 -1.83 1.03 6.46; C18 -2.81 1.16 4.44; H19 -3.77 0.69 4.64; C20 -2.53 1.99 3.32; H21 -3.32 2.42 2.68; C22 -1.23 2.70 3.56; H23 -1.58 4.19 3.60; Pt(l) -1.96 0.05 2.49; Pt(l) 0.21 1.66 2.38; Pt(l) -0.40 4.33 2.47"}}, "notes": ["Pt(CH3)3(Cp)* is bound differently on the clean face (C to 1 Si), so the two faces' values are of unlike states.", "The two faces' tops are bound in unlike ways, so their difference includes a change of path."], "doubts": ["Some of these results are doubtful; see the notes after them."], "notes_on_the_results": {"doubts": ["In rev-vdW-DF2 1 of 5 starts of Pt(CH3)3(Cp)* didn't stay as they were. The lowest of those became Pt(CH3)3* + (Cp)*, 0.19 eV above the given state, which may be short-lived.", "The top moves an atom of the slab or the layer by 0.77 Å, so it doesn't simply lie on the face as that was cut."]}, "run_times": ["a search for a fragment's layers with the learned potential PET-MAD (128 atoms): 9,086 s on 16 vCPUs (AMD EPYC).", "anneals by molecular dynamics, and relaxations with a learned potential, and not DFT (124 atoms): 121 s on one shared H100.", "relaxations with a learned potential, and not DFT (124 atoms): 1 s on one shared H100.", "rev-vdW-DF2 relaxation of a slab in our DFT code, 5 runs (124 atoms): 258 to 484 s each on 16 vCPUs (AMD EPYC, Intel Xeon).", "rev-vdW-DF2 single point on a slab in our DFT code, with a search for lower electronic states, 4 runs (124 to 147 atoms): 56 to 829 s each on 16 vCPUs (AMD EPYC, Intel Xeon).", "a search for a fragment's poses with the learned potential PET-MAD (147 atoms): 1,866 s on 16 vCPUs (Intel Xeon).", "a search for a step's saddles with the learned potential PET-MAD, 2 runs (147 atoms): 3,150 to 3,175 s each on 16 vCPUs (AMD EPYC).", "rev-vdW-DF2 search for a saddle and its ends in our DFT code, with the learned potential PET-MAD choosing the steps, 3 runs (147 atoms): 2,905 to 6,446 s each on 16 vCPUs (AMD EPYC, Intel Xeon).", "r²SCAN+rVV10 single point on a slab in our DFT code, with a search for lower electronic states, 2 runs (124 to 147 atoms): 268 to 379 s each on 16 vCPUs (AMD EPYC, Intel Xeon).", "optB88-vdW single point on a slab in our DFT code, with a search for lower electronic states, 2 runs (124 to 147 atoms): 118 to 124 s each on 16 vCPUs (Intel Xeon).", "RPBE single point on a slab in our DFT code, with a search for lower electronic states, 2 runs (124 to 147 atoms): 83 to 224 s each on 16 vCPUs (Intel Xeon).", "rev-vdW-DF2 force constants of an adsorbate by finite differences in our DFT code, 4 runs (147 atoms): 2,061 to 5,399 s each on 16 vCPUs (Intel Xeon)."]}